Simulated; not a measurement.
{"formula": "Ru2NbAl", "space_group": "Fm-3m", "property": "surface energy and work function", "of": {"face": "(1 1 0)", "termination": "Ru2NbAl, with Ru2NbAl at 2.18 Å beneath it as cut"}, "method": {"name": "r²SCAN on a slab", "program": "dft", "known_error": "In our r²SCAN tests, work functions were 0.2 eV too low on average and up to 0.7 (37 faces of 16 crystals), and five elements' mean surface energies within 21% of measurement; compounds' are untested."}, "notes": ["The surface stress is rough: in our test on one face of a metal, it went from 0.8 to 1.9 N/m with the mesh and the thickness.", "The cut breaks 14.9 Nb–Al (3.08 Å), 14.9 Ru–Al (2.66 Å), 14.9 Ru–Nb (2.66 Å) and 14.9 Ru–Ru (3.08 Å) bonds per nm², for the two new faces together.", "The slab is bare and stoichiometric. A learned potential (PET-OMat) chose its cut and starting positions, from which r²SCAN relaxed it. A reconstruction may have been missed, and no other thickness was tried."], "values": {"surface_energy_J_per_m2": 2.79, "work_function_eV": 4.48, "tensile_surface_stress_averaged_over_directions_N_per_m": 3.5, "outer_atoms_move_out_from_slab_middle_A": {"Ru": -0.13, "Nb": -0.02, "Al": 0.09}}, "structure": {"cell": {"a": 6.154}, "sites": [["Ru", "8c", 0.25, 0.25, 0.25], ["Nb", "4a", 0, 0, 0], ["Al", "4b", 0.5, 0.5, 0.5]], "relaxed_in": "r²SCAN", "starting_structure": "a measured one from the Crystallography Open Database", "slab": {"atoms": 28, "thickness_A": 15.2, "surface_cell": {"a": 4.35, "b": 6.15, "gamma": 90.0}}}, "ground_state": {"method": "r²SCAN", "program": "dft", "energy_above_hull_meV_per_atom": 0, "magnetic_order": "none"}, "run_times": {"this_property": ["The learned potential PET-OMat, first guess at the structure, which DFT may not use (4 atoms): 9 s on 4 vCPUs (AMD EPYC).", "The learned potential PET-OMat, screening and relaxations of candidate slabs, 3 runs (at most 112 atoms): from 19 s (1 face) to 61 s (8 faces) on 16 vCPUs, summing to 1.8 min.", "r²SCAN relaxation in a fixed cell, 6 runs (cell with vacuum): from 16 s (16 atoms, 81 k-points, 5 steps) to 78 s (32 atoms, 45 k-points, 6 steps) on 16 vCPUs (AMD EPYC), summing to 3.8 min.", "r²SCAN single point, 6 runs: from 16 s (20 atoms, 169 k-points, cell with vacuum) to 1.8 min (32 atoms, 104 k-points, cell with vacuum) on 16 vCPUs, summing to 5.1 min.", "r²SCAN single point, 5 runs: from 15 s (4 atoms, 3,211 k-points) to 58 s (4 atoms, 3,510 k-points) on 4 vCPUs (AMD EPYC), summing to 3.2 min.", "Together these used 3.1 vCPU-hours.", "These runs were for 6 cuts of its faces together."]}}